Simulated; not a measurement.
{"formula": "La3Zn2In2", "space_group": "C2/m", "property": "electric field gradients and quadrupole couplings", "method": {"name": "r²SCAN", "program": "dft", "known_error": "In our tests on 74 crystals, none a known magnet or with a U, 83 quadrupole couplings lay typically 10% from the measured ones, but small ones can be far off, and in four salts with nearly degenerate d orbitals Fe's Mössbauer splittings were mostly 1.6 to 3 times too large."}, "notes": ["The gradients are for atoms at rest. Vzz is the tensor's principal value of largest size. A coupling is the size of eQVzz/h, for the isotope's tabulated quadrupole moment Q (Stone, IAEA, INDC(NDS)-0833, 2021). A site's number counts its element's sites in the structure's order.", "Spin–orbit coupling is left out, which can move the gradients at and beside In. In our tests it moved some heavy elements' by next to nothing, and Bi's in Bi₂Se₃ by over half.", "The gradients are those of the magnetic state, whose order, uneven filling of the orbitals or slight distortion can give a site a gradient or an asymmetry that the structure's symmetry forbids. Where it makes a site's atoms differ, the largest is given. An NQR line leaves out the hyperfine field of that order, which would split it."], "caution": "Some of these results are doubtful; see the notes after them.", "values": {"sites": {"La1": {"Vzz_1e21_V_per_m2": 6.5, "asymmetry": 0.08, "isotope": "139La", "quadrupole_coupling_size_MHz": 32.4, "highest_NQR_line_MHz": 6.93}, "La2": {"Vzz_1e21_V_per_m2": 6.52, "asymmetry": 0.53, "isotope": "139La", "quadrupole_coupling_size_MHz": 32.5, "highest_NQR_line_MHz": 6.76}, "Zn": {"Vzz_1e21_V_per_m2": -2.41, "asymmetry": 0.01, "isotope": "67Zn", "quadrupole_coupling_size_MHz": 7.1, "highest_NQR_line_MHz": 2.13}, "In": {"Vzz_1e21_V_per_m2": 10.6, "asymmetry": 0.97, "Vzz_axis": "along b", "isotope": "115In", "quadrupole_coupling_size_MHz": 199, "highest_NQR_line_MHz": 30.5}}}, "structure": {"cell": {"a": 12.472, "b": 4.027, "c": 8.677, "beta": 113.71}, "sites": [["La", "2a", 0, 0, 0], ["La", "4i", 0.1979, 0, 0.6572], ["Zn", "4i", 0.3138, 0, 0.0579], ["In", "4i", 0.4713, 0, 0.6601]], "relaxed_in": "r²SCAN", "starting_structure": "a calculated one from the Alexandria database"}, "ground_state": {"method": "r²SCAN", "program": "dft", "energy_above_hull_meV_per_atom": 61, "magnetic_order": "ferromagnetic", "kind_of_order_is_decided_in_this_method": false}, "notes_on_the_results": {"notes": ["By Löwdin's projections, In's p orbital along the axis of Vzz holds 0.73 electrons, and the two across it 0.86 each on average. These counts move charge from anions to cations, so they compare only between sites with like neighbours, and to about 0.03 electron. In our tests an imbalance of under 0.2 electron followed the gradient poorly.", "At La1, La2 and Zn, a coarser mesh of k-points may change the gradient by up to a quarter, or by 0.04 × 10²¹ V/m² where it is small.", "Where the asymmetry is near 1, Vzz's sign and axis say little.", "The remaining notes are on the crystal's structure and ground state.", "Started from a learned potential's guess instead, DFT relaxes the crystal into another form, with space group C2/m and 28.24 Å³ per atom, which is 9 meV per atom lower, and which the energy above the hull doesn't count.", "The magnetic order is undecided, since a rougher run with opposed spins, which are slight within the atomic spheres, ended near or below parallel spins and wasn't followed up. DFT often gives a metal weak moments that the real one lacks, so this one's may not be real."]}, "run_times": {"this_property": ["r²SCAN single point with electric field gradients, 2 runs (7 atoms, spin-polarised): 88 s (972 k-points) and 2.8 min (2,100 k-points) on 16 vCPUs (AMD EPYC).", "r²SCAN single point (7 atoms, 480 k-points, spin-polarised): 43 s on 16 vCPUs (AMD EPYC).", "Together these used 79 vCPU-minutes."]}}